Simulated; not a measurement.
{"formula": "CsSn2Br5", "space_group": "I4/mcm", "property": "band gap", "method": {"name": "HSE06, without phonons or spin–orbit coupling, but for the values that name the coupling", "program": "dft", "known_error": "In our tests on 31 oxides and halides of Zn, Cd, Ga, In, Ge, Sn or Sb, HSE06's gap was nearly always narrower than the measured one, by 0.55 eV on average."}, "notes": ["HSE06's band edges were sought on its k-mesh, at points where the ground state's bands lie at or near their edges, and where its own levels pointed to a narrower gap. So a place that symmetry doesn't fix is usually taken from those bands, and is only rough.", "The change that spin–orbit coupling makes to the gap is from HSE06 made self-consistent with it.", "Coordinates of k are in the reciprocal axes of the conventional cell."], "values": {"band_gap_eV": 3.09, "gap_type": "indirect", "valence_top_at": "near k = (0.3, 0.3, 1)", "conduction_bottom_at": "zone-boundary point k = (0, 0, 1)", "least_direct_gap_eV": 3.3, "least_direct_gap_at": "zone-boundary point k = (0, 0, 1)", "band_gap_with_spin_orbit_eV": 3.02, "least_direct_gap_with_spin_orbit_eV": 3.19}, "measured": ["The measured optical gap is about 3.3 eV, at an unstated temperature, by diffuse reflectance, on a powder, taken here to be of the form with space group I4/mcm (López et al., Inorganic Chemistry, 2024).", "A measured optical gap includes the effect of vibrations, which usually narrow it, by as much as 1 eV in the widest gaps. The exciton's binding lowers it too, and only some calculations include that. It can lie above a calculated one where the gap is indirect or forbidden, or where it is read from a Tauc plot, which depends on the kind of transition that is assumed.", "Measured: band gap 3.3 eV (powder, diffuse reflectance).", "Measured: optical gap 3.3 eV (powder, diffuse reflectance)."], "structure": {"cell": {"a": 8.443, "c": 15.165}, "sites": [["Cs", "4a", 0, 0, 0.25], ["Sn", "8h", 0.1818, 0.6818, 0], ["Br", "4c", 0, 0, 0], ["Br", "16l", 0.1582, 0.6582, 0.3698]], "relaxed_in": "r²SCAN+rVV10", "starting_structure": "a measured one from the Crystallography Open Database"}, "ground_state": {"method": "r²SCAN+rVV10", "program": "dft", "energy_above_hull_meV_per_atom": 0, "band_gap_eV": 2.61, "band_gap_with_spin_orbit_eV": 2.54, "magnetic_order": "none"}, "run_times": {"this_property": ["HSE06 single point with band energies, 2 runs (16 atoms): 15 s (2×2×2 k-mesh, bands at 1 k-point) and 25 s (16 k-points, bands at 3 k-points) on 16 vCPUs.", "HSE06+SOC single point with band energies (16 atoms, 2×2×2 k-mesh, bands at 1 k-point): 54 s on 32 vCPUs (AMD EPYC).", "Together these used 39 vCPU-minutes."]}}